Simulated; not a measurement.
{"formula": "ErFe4Ge2", "space_group": "Pnnm", "property": "electric field gradients and quadrupole couplings", "method": {"name": "r²SCAN", "program": "our DFT code", "known_error": "In our tests on 74 crystals, none a known magnet or with a U, 83 quadrupole couplings lay typically 10% from the measured ones, but small ones can be far off, and in four salts with nearly degenerate d orbitals Fe's Mössbauer splittings were mostly 1.6 to 3 times too large."}, "notes": ["The gradients are for atoms at rest. Vzz is the tensor's principal value of largest size. A coupling is the size of eQVzz/h, for the isotope's tabulated quadrupole moment Q (Stone, IAEA, INDC(NDS)-0833, 2021). A site's number counts its element's sites in the structure's order.", "The gradients are those of the magnetic state, whose order, uneven filling of the orbitals or slight distortion can give a site a gradient or an asymmetry that the structure's symmetry forbids. Where it makes a site's atoms differ, the largest is given. An NQR line leaves out the hyperfine field of that order, which would split it.", "In our tests on five metals of lanthanides with 4f in the core, each relaxed in both codes, our DFT code's and VASP's gradients at atoms other than the lanthanide and Pt differed by up to a quarter, and small ones and their asymmetries by more.", "Any hyperfine field from the 4f moments of Er is left out.", "The remaining notes are on the crystal's structure and ground state.", "Er is calculated as trivalent, with its 4f electrons held in the core, so their moment and levels are left out. Its PAW file is pslibrary's, regenerated with an added f projector that was set by agreement with VASP.", "r²SCAN puts the magnetic metals Cr, Fe and Co too low in energy beside many of their compounds, so one that has been made can seem unstable, most of all where that element is among its competing phases.", "r²SCAN can give a metal moments that are too large, or that the real one lacks, and can choose the wrong order."], "caution": "Some of these results are doubtful; see the notes after them.", "values": {"sites": {"Er": {"Vzz_1e21_V_per_m2": null}, "Fe1": {"Vzz_1e21_V_per_m2": 2.01, "asymmetry": 0.74}, "Fe2": {"Vzz_1e21_V_per_m2": 3.91, "asymmetry": 0.2}, "Ge": {"Vzz_1e21_V_per_m2": 1.72, "asymmetry": 0.87, "Vzz_axis": "at 68° to its shortest bond (to Fe)", "isotope": "73Ge", "quadrupole_coupling_size_MHz": 8.14, "highest_NQR_line_MHz": 1.27}}}, "structure": {"cell": {"a": 6.663, "b": 7.686, "c": 4.054}, "sites": [["Er", "2a", 0, 0, 0], ["Fe", "4g", 0.1419, 0.3768, 0], ["Fe", "4g", 0.44, 0.1468, 0], ["Ge", "4g", 0.2528, 0.6843, 0]], "relaxed_in": "r²SCAN", "starting_structure": "a calculated one from the Materials Project"}, "ground_state": {"method": "r²SCAN", "program": "our DFT code", "energy_above_hull_meV_per_atom": 34, "magnetic_order_without_4f_moments": "ferromagnetic"}, "notes_on_the_results": {"notes": ["In 10²¹ V/m², Vzz comes out as −7.67 (asymmetry 0.41) at Er. That isn't given as a value, since the 4f electrons are frozen as a round shell, which leaves out their own gradient.", "By Löwdin's projections, Ge's p orbital along the axis of Vzz holds 1.14 electrons, and the two across it 1.15 each on average. These counts move charge from anions to cations, so they compare only between sites with like neighbours, and to about 0.03 electron. In our tests an imbalance of under 0.2 electron followed the gradient poorly.", "At Fe1 and Fe2, a coarser mesh of k-points may change the gradient by up to a quarter, or by 0.04 × 10²¹ V/m² where it is small.", "Where the asymmetry is near 1, Vzz's sign and axis say little."]}, "run_times": {"this_property": ["Our DFT code, r²SCAN single point with electric field gradients, 2 runs (14 atoms, spin-polarised): 57 s (450 k-points) and 2.0 min (896 k-points) on 16 vCPUs (AMD EPYC).", "Our DFT code, r²SCAN single point (14 atoms, 448 k-points, spin-polarised): 74 s on 16 vCPUs (AMD EPYC).", "Together these used 66 vCPU-minutes."]}}